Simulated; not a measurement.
{"formula": "Y2Ir5Zn5", "space_group": "Pmmm", "property": "relaxed structure and formation energy", "method": {"name": "r²SCAN", "program": "dft", "known_error": "On alloys and other crystals with few anions or none in our tests, it missed measured formation enthalpies by 0.05 eV per atom and volumes by 1.5% on average. Its competing phases and elements may have used any of our builds. Put on one zero, their energies agreed within 0.13 meV per atom in nine of ten, but about one magnetic run in fifty ended in another state."}, "notes": ["A learned potential took the relaxation's first steps, and DFT finished it. No distortion of lower symmetry was looked for, except any that an order of spins or orbitals brings, so the crystal may be unstable against one.", "The values with spin–orbit coupling rest on a further run, with no atom moved. All the others leave it out.", "The hull is built from a list of measured and predicted phases of these elements, in the same method. Most of those were relaxed by a learned potential and then loosely by DFT, which in a few left the potential's cell as it was.", "In our tests the cohesive energies of 22 transition metals missed by 0.4 eV per atom on average, and a compound carries its elements' errors in proportion.", "The states at the Fermi level are averaged over about 0.1 eV.", "A label such as Y1 counts that element's sites, in the structure's order.", "The formation energy is relative to hcp Y (ferromagnetic in r²SCAN, unlike the real metal; the moments lower that metal by about 40 meV per Y atom), fcc Ir and hcp Zn.", "Our list of phases has no other structure of this formula, so none was compared."], "values": {"formation_energy_eV_per_atom": -0.506, "energy_above_hull_meV_per_atom": 76, "cohesive_energy_eV_per_atom": 4.77, "band_gap_eV": 0.0, "states_at_fermi_level_per_eV_per_atom": 0.54, "unenhanced_sommerfeld_coefficient_mJ_per_K2_per_mol_of_atoms": 1.26, "density_g_per_cm3": 12.2, "volume_Å3_per_atom": 16.62, "magnetic_order": "none", "formation_energy_with_spin_orbit_eV_per_atom": -0.505, "band_gap_with_spin_orbit_eV": 0.0, "states_at_fermi_level_with_spin_orbit_per_eV_per_atom": 0.59, "dimensions_of_bonding": 3, "is_polar": false, "nearest_neighbours_Å": {"Ir–Zn": 2.52, "Zn–Zn": 2.52, "Y–Zn": 2.96}, "neighbours": {"Y1": "10 Zn (2 at 2.96, 4 at 3.15 and 4 at 3.41 Å) and 8 Ir at 3.32 Å", "Y2": "6 Zn (2 at 2.98 and 4 at 3.16 Å) and 12 Ir (8 at 3.32 and 4 at 3.41 Å)", "Ir1": "4 Zn at 2.53 Å, 4 Ir at 2.66 Å and 4 Y at 3.41 Å [icosahedron]", "Ir2": "5 Zn (2 at 2.52, 2 at 2.55 and 1 at 2.62 Å), 3 Ir (1 at 2.66, 1 at 2.71 and 1 at 2.81 Å) and 4 Y at 3.32 Å [icosahedron]", "Zn1": "4 Zn at 2.52 Å, 4 Ir at 2.62 Å and 4 Y at 3.41 Å [icosahedron]", "Zn2": "6 Ir (2 at 2.53 and 4 at 2.55 Å), 3 Y (1 at 2.96 and 2 at 3.16 Å) and 3 Zn (1 at 3.08 and 2 at 3.11 Å)", "Zn3": "5 Zn (2 at 2.52, 1 at 3.05 and 2 at 3.11 Å), 4 Ir at 2.52 Å and 3 Y (1 at 2.98 and 2 at 3.15 Å)"}, "lowest_mixture_of_other_formulas": [{"formula": "YIr2Zn3", "space_group": "P6/mmm", "share_of_atoms": 0.458, "formation_energy_eV_per_atom": -0.575, "structure_is_by_analogy": true}, {"formula": "YIr2", "space_group": "Fd-3m", "share_of_atoms": 0.271, "formation_energy_eV_per_atom": -0.872, "structure_is_from": "the Materials Project"}, {"formula": "Ir4Zn9", "space_group": "I4/mmm", "share_of_atoms": 0.271, "formation_energy_eV_per_atom": -0.305, "structure_is_from": "our own calculations"}], "energy_above_that_mixture_meV_per_atom": 76}, "structure": {"cell": {"a": 4.014, "b": 5.52, "c": 9.003}, "sites": [["Y", "1a", 0, 0, 0], ["Y", "1g", 0, 0.5, 0.5], ["Ir", "1d", 0.5, 0, 0.5], ["Ir", "4v", 0.5, 0.2542, 0.2484], ["Zn", "1f", 0.5, 0.5, 0], ["Zn", "2q", 0, 0, 0.329], ["Zn", "2r", 0, 0.5, 0.1695]], "relaxed_in": "r²SCAN", "before_relaxation": {"source": "a calculated one from the Alexandria database", "space_group": "Pmmm", "cell": {"a": 4.078, "b": 5.552, "c": 9.072}, "sites": [["Y", "1a", 0, 0, 0], ["Y", "1g", 0, 0.5, 0.5], ["Ir", "1d", 0.5, 0, 0.5], ["Ir", "4v", 0.5, 0.254, 0.2484], ["Zn", "1f", 0.5, 0.5, 0], ["Zn", "2q", 0, 0, 0.3296], ["Zn", "2r", 0, 0.5, 0.1705]]}}, "notes_on_the_results": {"notes": ["No lower state came from starting with parallel or opposed spins."]}, "run_times": {"relaxation_and_ground_state": ["The learned potential PET-MAD, first guess at the structure, which DFT may not use (12 atoms): 10 s on 4 vCPUs (Intel Xeon).", "r²SCAN single point, 10 runs (12 atoms): from 9 s (168 k-points, light settings) to 28 s (168 k-points, spin-polarised, light settings) on 4 vCPUs, summing to 3.1 min.", "r²SCAN single point, 4 runs (spin-polarised, light settings): from 9 s (12 atoms, 168 k-points) to 32 s (24 atoms, 90 k-points) on 16 vCPUs (AMD EPYC), summing to 73 s.", "r²SCAN relaxation, 2 runs (12 atoms): 8 s (180 k-points, 5 steps) and 12 s (432 k-points, 3 steps) on 16 vCPUs (AMD EPYC).", "r²SCAN single point with band energies (12 atoms, 210 k-points, bands at 209 k-points): 14 s on 16 vCPUs (AMD EPYC).", "r²SCAN single point with density of states (12 atoms, 108 k-points, 864-point k-mesh for the density of states): 10 s on 16 vCPUs (AMD EPYC).", "r²SCAN+SOC single point with density of states (12 atoms, 108 k-points, 864-point k-mesh for the density of states): 26 s on 16 vCPUs (AMD EPYC).", "Together these used 51 vCPU-minutes."]}}